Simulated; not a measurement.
{"formula": "SnSO4", "space_group": "Pnma", "property": "lattice thermal conductivity", "of": {"temperature_K": 600}, "method": {"name": "the phonons' Boltzmann equation with three-phonon, four-phonon and isotope scattering, and wave-like tunnelling between branches, on forces from r²SCAN+rVV10", "program": "The DFT code, phono3py 4.13 and FourPhonon 1.3, with our own scripts for the force constants", "known_error": "In our tests near 300 K, some in PBEsol, crystals that were too anharmonic for this method or had imaginary modes came out at 0.3 to 4 times the measured value."}, "notes": ["Wavevectors q are in the reciprocal axes of the conventional cell.", "The values leave out spin–orbit coupling.", "The remaining notes are on the crystal's structure and ground state.", "The gap in r²SCAN+rVV10 is typically 20 to 30% too narrow, by our tests."], "caution": "Some of these results are doubtful; see the notes after them.", "structure": {"cell": {"a": 8.75, "b": 5.339, "c": 7.093}, "sites": [["Sn", "4c", 0.2153, 0.25, 0.2167], ["S", "4c", 0.0775, 0.25, 0.6767], ["O", "4c", 0.2014, 0.25, 0.5317], ["O", "4c", 0.4244, 0.25, 0.9037], ["O", "8d", 0.1002, 0.0229, 0.7964]], "relaxed_in": "r²SCAN+rVV10", "starting_structure": "a measured one from the Crystallography Open Database"}, "values": {"conductivity_W_per_m_K": null}, "ground_state": {"method": "r²SCAN+rVV10", "program": "dft", "energy_above_hull_meV_per_atom": 54, "magnetic_order": "none"}, "notes_on_the_results": {"notes": ["The conductivity isn't settled, since the calculation gives its phonons a mean width of 21.2% of their frequencies, counting none as over 100%, which is too wide for the method, whose limit is 8%. That width may be the method's error, since the crystal has stiff bonds, with phonons up to 1243 cm⁻¹, and where such bonds swing, as in a molecular ion, this method can overstate four-phonon scattering. Without four-phonon scattering, whose calculated rates are unsure once they are so high, the mean width would be 7.6%. The fitted force constants give no imaginary phonon.", "Much of the heat would pass by tunnelling between modes, which this method overestimates in a crystal of weakly bound layers, chains or molecules. The solution itself came to 0.80 W/(m K), as a mean over directions. That and the figures below may be far off, and count as no values. In our tests, crystals that were too anharmonic mostly came out at 0.4 to 0.9 times their measured conductivities, but CuI at 4 times. The force constants were fitted to the forces in 58 randomly displaced supercells, with Born charges found by perturbation theory with r²SCAN.", "By direction, the solution came to 0.79 W/(m K) along a, 0.87 along b and 0.74 along c. The lowest isn't settled, since much of it is tunnelling between modes, which this method overestimates across weakly bound layers or chains.", "The heat capacity is 2.61 MJ/(m³ K). In displacements as large as classical thermal motion's, the cubic forces are 18% of the harmonic ones. The strongest bonds set that figure, which says little of a loosely held atom. Over all the modes, most of which carry little heat, the phonons' widths are on average 21.2% of their frequencies, and would be 7.6% without four-phonon scattering. Four-phonon collisions make 47% of the scattering of those that carry the heat.", "Half of the heat is carried by phonons below 41 cm⁻¹, and nine tenths below 636, in a spectrum that reaches 1243 and whose widest gap runs from 656 to 972. Half is carried by free paths of over 1.0 nm, in modes that hold 1.6% of the heat capacity. Half is carried by phonons that are faster than 1.6 km/s, and half by those that live longer than 0.63 ps. These medians follow whichever modes still carry the heat, so more scattering can raise them.", "By frequency, in steps of 200 cm⁻¹ from zero, the shares of the heat are 78, 4, 7, 4, 0 and 6%, with 1% above 1200. By branch, counted from the lowest at each wavevector, the first 6 carry 12, 25, 14, 6, 2 and 2%, and the other 66 together 39%.", "These are the 8 modes with the largest shares of the heat on this mesh of 315 wavevectors, each with its number of equivalent wavevectors, its frequency, speed and lifetime, and their joint share: branch 3 at q = (0, 0, 1/7), ×2, 23 cm⁻¹, 3.0 km/s, 6.7 ps, 4.3%; branch 2 at q = (0, 1/9, 0), ×2, 13 cm⁻¹, 2.0 km/s, 13 ps, 4.0%; branch 2 at q = (0, 0, 1/7), ×2, 14 cm⁻¹, 1.9 km/s, 14 ps, 3.4%; branch 2 at q = (1/5, 1/9, 1/7), ×8, 27 cm⁻¹, 2.1 km/s, 2.9 ps, 3.0%; branch 2 at q = (1/5, 0, 1/7), ×4, 24 cm⁻¹, 2.2 km/s, 4.0 ps, 2.7%; branch 4 at q = (1/5, 1/9, 0), ×4, 39 cm⁻¹, 3.2 km/s, 1.6 ps, 2.1%; branch 3 at q = (1/5, 0, 1/7), ×4, 29 cm⁻¹, 2.4 km/s, 2.0 ps, 1.6%; branch 3 at q = (1/5, 0, 0), ×2, 25 cm⁻¹, 3.0 km/s, 2.1 ps, 1.5%. The modes nearest Γ also stand for the longer waves that the mesh misses, so their shares, and those of the lowest frequencies, depend on the mesh. The four-phonon rates are sampled at random, so the lifetime and share of a mode that is scattered mostly that way can be far off.", "It would be 32% higher without four-phonon scattering, the same with one isotope of each element, and the same by relaxation times, which treat every collision as resisting the flow. Tunnelling between modes gives 76% of it, or 0.61 W/(m K), which is left out of the shares of the heat above. Our own correction for the longest sound waves, which phono3py's mesh samples poorly, gives 3% of the conductivity. In grains of 100 nm, whose walls scatter every phonon, it is 0.79 W/(m K), or 99% as much. Of the heat in those grains, tunnelling aside, half is carried below 43 cm⁻¹ and nine tenths below 638, and the lowest three branches carry 49%. Tunnelling isn't calculated again for the mean values without four-phonon scattering, with one isotope of each element and in grains, but is held at 0.61 W/(m K).", "By the fitted force constants, the lowest optical mode at Γ is 35 cm⁻¹, moving the atoms mostly along c, with 80% of its kinetic energy on Sn and 14% on O; and the lowest mode of the waves that double the cell, at q = (1/2, 0, 0), is 26 cm⁻¹, moving the atoms mostly along c, with 72% of its kinetic energy on Sn and 19% on O. Under 40 cm⁻¹ the fit can be off by tens of cm⁻¹, and can hide a weak instability.", "At 600 K its phonons are strongly damped. Heat then also shifts their frequencies, which is left out, and can change the value by a third or more. The widths and the four-phonon share may be too high, and the conductivity too low, since the crystal has stiff bonds, with phonons up to 1243 cm⁻¹, and where such bonds swing, as in a molecular ion, this method can overstate four-phonon scattering.", "A separate calculation of its harmonic spectrum, by frozen waves, found no imaginary mode at its own wavevectors."]}, "run_times": {"this_property": ["Drawing of randomly displaced supercells: 2 s on 4 vCPUs (Intel Xeon).", "r²SCAN+rVV10 single point, 62 runs: from 9 s (72 atoms, 4 k-points) to 35 s (120 atoms, 6 k-points) on 16 vCPUs (AMD EPYC), summing to 17 min.", "r²SCAN DFPT permittivity and Born charges with their ground state (24 atoms, 36 k-points, further k-points of its own for the field's response): 17 s on 16 vCPUs (AMD EPYC).", "phono3py and FourPhonon, phonon Boltzmann transport with three-phonon scattering and randomly sampled four-phonon processes, after a fit of force constants to given forces (24 atoms, 315 three-phonon q-points): 4.6 min on 16 vCPUs (Intel Xeon).", "Together these used 5.7 vCPU-hours."]}}